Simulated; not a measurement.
{"material": "amorphous Hf₇₁Ti₂₉ oxide", "nominal_atomic_percent": {"Hf": 23.67, "O": 66.67, "Ti": 9.67}, "how_its_cells_were_made": "The learned potential PET-MAD-S 1.6 cooled 6 melts of about 102 atoms (starting temperature 4100 to 4400 K) at 90 to 97 K/ps, with its pressure corrected to DFT's, to 45% of their starting temperature, and then to 300 K in a few ps. VASP, in r²SCAN+rVV10 without spin, then relaxed each glass's atoms and volume at 0 K. Springs kept the hot anions from pairing. So fast a quench leaves more disorder than a real glass has, and the composition may really crystallise or unmix.", "cell": "Number 5 of 6. One cell's values scatter about the glass's.", "atoms_in_the_cell": {"Hf": 24, "O": 68, "Ti": 10}, "structure": {"method": "A learned potential's quench, last relaxed in r²SCAN+rVV10 by our DFT code.", "cubic_cell_side_angstrom": 10.816, "positions_angstrom": {"Hf": [[7.66, 3.46, 7.19], [5.47, 6.84, 6.05], [8.38, 2.54, 3.45], [2.14, 5.94, 8.25], [5.3, 0.56, 8.62], [9.67, 5.82, 8.77], [7.45, 5.76, 3.34], [1.77, 7.99, 5.45], [10.79, 10.41, 3.04], [3.92, 8.5, 8.07], [10.15, 2.44, 9.02], [8.33, 0.6, 5.93], [7.17, 9.51, 3.15], [3.23, 9.12, 2.83], [8.0, 7.4, 0.5], [1.53, 7.95, 0.24], [7.74, 0.78, 0.55], [2.24, 2.96, 9.51], [5.22, 3.71, 4.53], [2.82, 1.03, 4.08], [5.31, 9.37, 0.43], [2.61, 5.57, 2.68], [4.49, 6.0, 10.64], [10.14, 5.5, 5.42]], "O": [[5.91, 4.85, 9.83], [7.84, 7.6, 2.55], [0.03, 7.26, 4.56], [5.55, 0.76, 0.33], [6.23, 8.44, 4.85], [9.2, 9.4, 3.94], [7.15, 5.57, 1.32], [4.26, 2.33, 3.25], [9.01, 1.89, 7.37], [3.31, 4.54, 4.53], [4.21, 10.37, 7.2], [1.0, 9.6, 9.73], [1.52, 5.94, 6.19], [5.93, 4.62, 6.59], [6.24, 2.52, 8.29], [3.91, 2.05, 8.8], [4.22, 5.32, 1.62], [6.59, 0.16, 7.1], [2.16, 2.05, 5.55], [0.44, 4.52, 8.64], [3.03, 4.83, 9.79], [6.88, 10.21, 9.53], [3.49, 8.33, 0.99], [1.22, 9.23, 1.85], [2.0, 8.13, 7.52], [6.8, 0.01, 4.69], [9.88, 8.35, 0.33], [2.71, 7.34, 3.68], [3.91, 8.15, 5.85], [4.67, 2.47, 6.07], [8.93, 5.0, 6.95], [8.57, 3.91, 9.11], [9.54, 1.09, 4.37], [3.08, 7.32, 9.66], [8.08, 7.5, 9.1], [1.5, 6.3, 1.23], [5.68, 5.79, 4.31], [5.93, 7.55, 10.72], [3.05, 2.5, 0.57], [9.52, 9.59, 8.75], [7.47, 2.52, 5.41], [4.18, 10.45, 4.48], [7.34, 2.75, 0.51], [9.69, 2.83, 2.01], [7.37, 9.54, 1.02], [8.3, 6.8, 5.11], [7.5, 0.89, 2.52], [3.38, 0.23, 1.99], [9.02, 5.73, 10.68], [0.54, 2.85, 10.74], [0.22, 9.27, 6.24], [9.03, 4.63, 3.93], [6.7, 3.72, 3.2], [6.0, 8.31, 7.48], [1.35, 4.04, 2.74], [0.53, 7.03, 9.26], [9.79, 10.81, 1.39], [2.8, 3.98, 7.48], [4.25, 9.82, 9.59], [9.29, 0.95, 10.03], [10.02, 7.22, 7.16], [1.76, 9.89, 4.23], [1.04, 1.81, 8.41], [8.42, 9.4, 6.53], [4.16, 6.39, 7.61], [5.28, 9.24, 2.47], [1.12, 1.28, 2.86], [0.24, 3.77, 5.46]], "Ti": [[2.0, 3.83, 5.74], [7.46, 4.39, 10.69], [4.3, 1.65, 1.46], [4.69, 3.38, 7.57], [0.61, 2.75, 1.77], [9.39, 8.26, 5.4], [10.22, 10.01, 10.49], [5.46, 9.94, 5.73], [0.17, 8.66, 8.01], [7.63, 9.06, 8.27]]}}, "density": {"method": "The volume that VASP's r²SCAN+rVV10 gave after the learned potential's quench.", "known_error": "It was 4% from the measured density (root mean square) in 45 oxide glasses and dense films.", "g_per_cm3": 7.68}, "thermal_conductivity": {"method": "Calculated by the harmonic theory of Allen and Feldman, in r²SCAN+rVV10 without spin, by our plane-wave PAW DFT code. That relaxed the cell's atoms again at its volume, to 0.003 eV/Å, and found its force constants by perturbation theory, at 500 eV and Γ. They were interpolated to 4×4×4 wavevectors, with the long-ranged forces of the Born charges. A mode's diffusivity sums its couplings to the others by the heat flux, and we gave that sum's delta function a Gaussian's standard deviation of 1.2 meV, which is four spacings of the lower half of the modes. The modes have Bose–Einstein statistics, and the structure is frozen at every temperature. Anharmonicity, the long free paths of sound waves, any electrons' heat and a film's interfaces are left out.", "known_error": "It usually reads low, and it failed its check on films. For about 55 bulk oxide glasses at room temperature, it gave a median 0.8 of the measured value, and 0.65 to 1.1 for eight in ten. About a quarter of those were measured as diffusivities, which we multiplied by our own heat capacities. For 19 oxide and nitride films the median was 0.8 too, but that range was 0.5 to 1.6, and it predicted the changes between one laboratory's films no better than assuming none. In–Zn and In–Ga–Zn oxides read 0.45 to 0.75, and no oxide of Hf or Zr could be checked. Other temperatures are nearly unchecked, and the cold values can be much lower still, as Si₃N₄'s was at 100 K.", "at_300_k_w_per_m_k": 0.796, "along_x_y_and_z_at_300_k_w_per_m_k": [0.798, 0.765, 0.824], "by_temperature_w_per_m_k": {"100 K": 0.376, "150 K": 0.525, "200 K": 0.642, "250 K": 0.731, "300 K": 0.796, "400 K": 0.879, "500 K": 0.926, "600 K": 0.955}}, "dielectric_response": {"method": "Perturbation theory in r²SCAN+rVV10 by our DFT code, on a shifted 2×2×2 mesh, with the ions' part from the harmonic modes at Γ. One soft mode can dominate that part in a cell.", "known_error": "These weren't themselves checked against measurements. In 356 oxide cells both constants were a median 2% above those of a method in VASP, whose static constant erred by about 25% against measured oxides. That one was 1.6 to 1.8 times too high for five of nine films with much La or Zr, and only 0.4 to 0.6 of the four highest measured constants, those of Nb₂O₅, SrTa₂O₆, LaLuO₃ and a bismuth borate.", "electronic_dielectric_constant": 4.48, "static_dielectric_constant": 18.8, "mean_born_charges_e": {"Hf": 5.08, "O": -2.46, "Ti": 4.56}}, "run_times": ["r²SCAN+rVV10 relaxation, perturbation theory with a field and Allen–Feldman sums in our DFT code (102 atoms): 804 s on 16 vCPUs (AMD EPYC)."]}